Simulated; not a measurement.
{"formula": "MnScO3", "space_group": "P6_3cm", "property": "electric field gradients and quadrupole couplings", "method": {"name": "r²SCAN+U (U = 1.7 eV on Mn)", "program": "dft", "known_error": "In our tests on 74 crystals, none a known magnet or with a U, 83 quadrupole couplings lay typically 10% from the measured ones, but small ones can be far off, and in four salts with nearly degenerate d orbitals Fe's Mössbauer splittings were mostly 1.6 to 3 times too large."}, "notes": ["The gradients are for atoms at rest. Vzz is the tensor's principal value of largest size. A coupling is the size of eQVzz/h, for the isotope's tabulated quadrupole moment Q (Stone, IAEA, INDC(NDS)-0833, 2021). A site's number counts its element's sites in the structure's order.", "The remaining notes are on the crystal's structure and ground state.", "In our tests on oxides, the gap in r²SCAN with a U missed measured ones by 0.5 eV on average, and was about as often too wide as too narrow.", "r²SCAN+U can choose the wrong magnetic order, or give one to a crystal that really has none."], "caution": "The crystal's structure or ground state is in some doubt; see the notes after the results.", "values": {"sites": {"Mn": {"Vzz_1e21_V_per_m2": 4.1, "asymmetry": 0.04, "isotope": "55Mn", "quadrupole_coupling_size_MHz": 32.7, "highest_NQR_line_MHz": 9.82}, "Sc1": {"Vzz_1e21_V_per_m2": -0.74, "asymmetry": 0.03, "Vzz_axis": "along c (towards a neighbouring O)", "isotope": "45Sc", "quadrupole_coupling_size_MHz": 3.95, "highest_NQR_line_MHz": 0.847}, "Sc2": {"Vzz_1e21_V_per_m2": 2.27, "asymmetry": 0.01, "Vzz_axis": "along c (towards a neighbouring O)", "isotope": "45Sc", "quadrupole_coupling_size_MHz": 12.1, "highest_NQR_line_MHz": 2.59}, "O1": {"Vzz_1e21_V_per_m2": -5.45, "asymmetry": 0.01, "isotope": "17O", "quadrupole_coupling_size_MHz": 3.38, "highest_NQR_line_MHz": 1.01}, "O2": {"Vzz_1e21_V_per_m2": -5.42, "asymmetry": 0.02, "isotope": "17O", "quadrupole_coupling_size_MHz": 3.36, "highest_NQR_line_MHz": 1.01}, "O3": {"Vzz_1e21_V_per_m2": 3.72, "asymmetry": 0.28, "isotope": "17O", "quadrupole_coupling_size_MHz": 2.3, "highest_NQR_line_MHz": 0.681}, "O4": {"Vzz_1e21_V_per_m2": 4.0, "asymmetry": 0.23, "isotope": "17O", "quadrupole_coupling_size_MHz": 2.48, "highest_NQR_line_MHz": 0.736}}}, "structure": {"cell": {"a": 5.838, "c": 11.18}, "sites": [["Mn", "6c", 0.3331, 0, 0], ["Sc", "2a", 0, 0, 0.2247], ["Sc", "4b", "1/3", "2/3", 0.2703], ["O", "2a", 0, 0, 0.0319], ["O", "4b", "1/3", "2/3", 0.4736], ["O", "6c", 0.3017, 0, 0.832], ["O", "6c", 0.366, 0, 0.1671]], "relaxed_in": "r²SCAN+U (U = 1.7 eV on Mn)", "starting_structure": "a calculated one from the Materials Project"}, "ground_state": {"method": "r²SCAN+U", "program": "dft", "energy_above_hull_meV_per_atom": 0, "magnetic_order": "ferrimagnetic"}, "notes_on_the_results": {"notes": ["The gradients are those of the magnetic state, whose order, uneven filling of the orbitals or slight distortion can give a site a gradient or an asymmetry that the structure's symmetry forbids. Where it makes a site's atoms differ, the largest is given. Vzz runs from +3.36 to +4.10 at Mn. An NQR line leaves out the hyperfine field of that order, which would split it.", "The remaining notes are on the crystal's structure and ground state.", "The electrons with a U may settle in several states, and this is the lowest that a search found in this cell."]}, "run_times": {"this_property": ["r²SCAN+U single point with electric field gradients (30 atoms, 192 k-points, spin-polarised): 81 s on 16 vCPUs (AMD EPYC)."]}}